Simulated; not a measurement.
{"formula": "TiF", "space_group": "R-3m", "property": "magnetic ground state among collinear orders", "method": {"name": "r²SCAN+rVV10", "program": "dft", "known_error": "On oxides and halides that come out as metals without a U in our tests, it told rightly whether a magnet has a net moment or is an antiferromagnet in 25 of 44, and gave moments to 32 of 38 that have no magnetic order. Its competing phases and elements may have used any of our builds. Put on one zero, their energies agreed within 0.13 meV per atom in nine of ten, but about one magnetic run in fifty ended in another state."}, "values": {"magnetic_order": "none", "kind_of_order_is_decided_in_this_method": true, "net_moment_μB_per_formula_unit": 0.0}, "structure": {"cell": {"a": 2.949, "c": 20.62}, "sites": [["Ti", "6c", 0, 0, 0.2184], ["F", "6c", 0, 0, 0.3891]], "relaxed_in": "r²SCAN+rVV10", "starting_structure": "a calculated one from the Alexandria database"}, "ground_state": {"method": "r²SCAN+rVV10", "program": "dft", "energy_above_hull_meV_per_atom": 0}, "notes_on_the_results": {"notes": ["In r²SCAN+U+rVV10 the crystal comes out antiferromagnetic instead.", "No lower state came from starting with parallel or opposed spins."]}}